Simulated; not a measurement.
{"formula": "NaLaTiO4", "space_group": "P4/nmm", "property": "Bader charges", "method": {"name": "r²SCAN, with Bader's analysis of the density", "program": "our DFT code", "known_error": "In our tests on over 100 crystals, our DFT code's and VASP's mean charges of an element differed by 0.01 e in the median, and by about 0.3 e at most, in perchlorates, where our DFT code's match a calculation with all the electrons."}, "notes": ["Sites are numbered by element in the order of the structure's list, and are given only where an element's atoms differ by 0.05 e or more.", "A Bader charge is not an oxidation state: in a salt it's usually smaller, and in an alloy it also counts how the atoms share the space.", "Our own script averages the atoms' charges, and gives any maximum of the density on a bond between two like atoms of a non-metal or metalloid to those atoms.", "The remaining notes are on the crystal's structure and ground state.", "In a wide-gap oxide of Ti, V, Nb, Ta, Mo or W, the gap in r²SCAN is typically 0 to 15% below the measured edge of absorption, by our tests."], "values": {"mean_charges_e": {"Na": 0.89, "La": 2.12, "Ti": 2.26, "O": -1.32}, "charges_of_unlike_sites_e": {"O1": -1.41, "O2": -1.25, "O3": -1.31}, "mean_basin_volumes_Å3": {"Na": 9.1, "La": 17.5, "Ti": 7.1, "O": 14.7}}, "structure": {"origin_choice": 2, "cell": {"a": 3.756, "c": 13.123}, "sites": [["Na", "2c", 0.25, 0.25, 0.0832], ["La", "2c", 0.25, 0.25, 0.3898], ["Ti", "2c", 0.25, 0.25, 0.777], ["O", "2c", 0.25, 0.25, 0.5709], ["O", "2c", 0.25, 0.25, 0.9094], ["O", "4f", 0.75, 0.25, 0.2593]], "relaxed_in": "r²SCAN", "starting_structure": "a calculated one from the Materials Project"}, "ground_state": {"method": "r²SCAN", "program": "our DFT code", "energy_above_hull_meV_per_atom": 2, "magnetic_order": "none"}, "run_times": {"this_property": ["Our DFT code, r²SCAN single point with Bader charges (14 atoms, 196 k-points): 14 s on 4 vCPUs (AMD EPYC)."]}}